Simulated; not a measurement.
{"formula": "Cs2RbV3F12", "space_group": "P-1", "property": "magnetic ground state among collinear orders", "method": {"name": "r²SCAN+U (U = 1 eV on V)", "program": "dft", "known_error": "On oxides and halides with a U in our tests, it told rightly whether a magnet has a net moment or is an antiferromagnet in 158 of 184, missed measured ordered moments by 0.3 μB on average, and gave an order to 10 of 11 that really have none. Its competing phases and elements may have used any of our builds. Put on one zero, their energies agreed within 0.13 meV per atom in nine of ten, but about one magnetic run in fifty ended in another state."}, "notes": ["The moments are spins alone, and a site's is that within a sphere whose radius is about 0.4 of its atom's shortest bond.", "A label such as V2 counts that element's sites, in the structure's order.", "The crystal's structure is within 0.1 Å of space group C2/m.", "In our tests on five chlorides and bromides, the gap in r²SCAN with a U was up to 1.5 eV too narrow. We have tested no fluoride, whose gap may be several eV too narrow.", "With a U, an order of the d orbitals can distort a crystal far more than it really does."], "caution": "Some of these results are doubtful; see the notes after them.", "structure": {"cell": {"a": 7.452, "b": 7.494, "c": 7.495, "alpha": 60.28, "beta": 62.68, "gamma": 62.72}, "sites": [["Cs", "2i", 0.1518, 0.6327, 0.6281], ["Rb", "1a", 0, 0, 0], ["V", "1d", 0.5, 0, 0], ["V", "1e", 0.5, 0.5, 0], ["V", "1f", 0.5, 0, 0.5], ["F", "2i", 0.2077, 0.0528, 0.5698], ["F", "2i", 0.208, 0.5693, 0.0521], ["F", "2i", 0.2128, 0.1164, 0.1272], ["F", "2i", 0.4375, 0.1024, 0.7328], ["F", "2i", 0.4401, 0.7218, 0.1016], ["F", "2i", 0.4749, 0.2974, 0.3074]], "relaxed_in": "r²SCAN+U (U = 1 eV on V)", "starting_structure": "a calculated one from the Alexandria database"}, "values": {"magnetic_order": "ferromagnetic", "kind_of_order_is_decided_in_this_method": false, "net_moment_μB_per_formula_unit": 6.0, "magnetisation_T": 0.23, "site_moments_μB": {"V2": 1.51, "V3": 1.51, "V1": 1.5}, "list_of_orders": [{"order": "parallel spins", "energy_meV_per_magnetic_atom": 0}, {"order": "spins opposed in none of the V–V pairs at 3.76 Å and all at 6.65 Å", "energy_meV_per_magnetic_atom": 0.0}, {"order": "spins opposed in 1/3 of the V–V pairs at 3.76 Å and 1/6 at 6.65 Å", "energy_meV_per_magnetic_atom": 1.5}, {"order": "spins opposed in 1/3 of the V–V pairs at 3.76 Å and 1/3 at 6.65 Å", "energy_meV_per_magnetic_atom": 1.5}]}, "ground_state": {"method": "r²SCAN+U", "program": "dft", "energy_above_hull_meV_per_atom": 0}, "notes_on_the_results": {"notes": ["By their coarse meshes of k-points, the list's energies can be several meV off.", "The crystal's relaxation moved far from the starting structure.", "The crystal's relaxation began in space group R-3m with 18 atoms in the primitive cell, and didn't keep that symmetry.", "The magnetic order is undecided, since an order that lay near or below parallel spins in rougher runs has no final run on this structure. The values are for the lowest that has one. The pairs that F bridges at over 140° are V–F–V at 3.75 Å (141°) and 3.76 Å (145°).", "This is the lowest state found from nine collinear starts. The list's distances and energies, per V, are from rougher runs with fewer k-points, on the structure to which parallel spins first relaxed. With the two compared states relaxed and with the full k-points, the best other state of short period (spins opposed in 2/3 of the pairs at 3.76 Å and 2/3 at 6.65 Å) lies 1.7 meV per V higher. An order that turns over less often, as with two layers up and two down, or unevenly, as with one spin in four, lies closer to parallel spins, at +0.9 meV per V with the full k-points, but isn't counted as the best other state. The list leaves out further states, from +2.8 up.", "Parallel spins gain 11.6 meV per V by a distortion that changes the crystal's symmetry, to which an opposed order led.", "Another order, which lay level with parallel spins in the rougher runs, has no final run on this state's structure. So their lead may be smaller.", "The electrons with a U may settle in several states, and this is the lowest that a search found in this cell. The orbitals with a U have less symmetry than the starting structure, and the atoms were free to follow."]}}